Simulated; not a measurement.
{"formula": "CrVO4", "space_group": "C2/m", "property": "vacancy", "of": {"defect": "Cr vacancy", "site": ["Cr", "4g", 0, 0.1796, 0], "charge": 0}, "method": {"name": "r²SCAN+U (U = 1 eV on Cr and 1 eV on V) supercell, relaxed in a fixed cell", "program": "dft", "known_error": ""}, "notes": ["It is in an antiferromagnetic supercell of 96 atoms that repeats every 8.8 Å.", "With a U, the energy of elemental Cr has a shift that is fitted to measured formation enthalpies.", "In the compound the chemical potential of Cr is at most its element's, and wherever it is lower, the vacancy costs less by as much.", "Only the neutral defect was calculated, though in a crystal with a gap a charged one may cost less.", "An element's sites are numbered in the order in which the structure lists them.", "The remaining notes are on the crystal's structure and ground state.", "A real form can lie above another if it is made at high pressure or temperature. DFT can also misrank two forms, as r²SCAN puts rutile above anatase, and hcp Co above bcc.", "In our tests on oxides, the gap in r²SCAN with a U missed measured ones by 0.5 eV on average, and was about as often too wide as too narrow.", "r²SCAN+U can choose the wrong magnetic order, or give one to a crystal that really has none."], "structure": {"cell": {"a": 9.802, "b": 8.846, "c": 6.821, "beta": 107.36}, "sites": [["Cr", "4g", 0, 0.1796, 0], ["Cr", "4i", 0.2024, 0, 0.3575], ["V", "4h", 0, 0.2514, 0.5], ["V", "4i", 0.2743, 0, 0.8986], ["O", "4i", 0.1395, 0, 0.0408], ["O", "4i", 0.2069, 0, 0.6401], ["O", "8j", 0.0456, 0.153, 0.2996], ["O", "8j", 0.1347, 0.3402, 0.0274], ["O", "8j", 0.1447, 0.3535, 0.6107]], "relaxed_in": "r²SCAN+U (U = 1 eV on Cr and 1 eV on V)", "starting_structure": "a measured one from the Crystallography Open Database"}, "values": {"formation_energy_with_its_atom_put_in_its_element_eV": 8.37, "element_as": "Cr's fitted energy", "change_of_net_moment_muB": 4.0}, "ground_state": {"method": "r²SCAN+U", "program": "dft", "energy_above_hull_meV_per_atom": 12, "magnetic_order": "antiferromagnetic"}, "notes_on_the_results": {"notes": ["Of the sites that DFT relaxed, the cheapest is Cr1.", "Relaxing moves the nearest atoms: 6 O by between 0.01 Å inwards and 0.19 Å outwards. That counts only the distance from the site, and the whole move is up to 0.74 Å. The distances that shorten by 0.4 Å or more, to under 3.6 Å, are 1 O–O from 2.55 to 1.37 Å, 2 O–V from 3.66 to 2.84 Å, 2 O–O from 3.81 to 3.27 Å and 2 O–O from 4.47 to 3.53 Å.", "The crystal's gap in r²SCAN+U is 2.41 eV, and the vacancy leaves 2.0 empty states in it, about 1.7 eV above the valence band, and 1.0 empty states in it, about 2.1 eV above the valence band, and 1.0 empty states about 0.3 eV above the valence band. Further empty levels lie down to about 0.3 eV under the conduction band.", "If Cr's charge in the crystal is +3, as was assumed, its vacancy leaves three holes. A U can hold them on single atoms, so relaxations were started with them on chosen atoms, and with none chosen. In the lowest, they go partly to 1 Cr at 3.2 Å from the empty site. The moment within that atom's sphere is 2.0 μB, against 2.3 in the crystal. Every start ended in that state. No start put a lone hole on a single anion. Other placements may be lower.", "A learned potential (PET-OMat) finds the crystal itself ready to distort, which may be its own error, so DFT started from the undistorted crystal. There was no general search for other minima, and one may be lower. Four further starting structures for DFT, on one of the sites, had a new bond between two of the vacancy's anions, or one anion moved into the empty site. One of the first kind gave the lowest form. Such a starting structure might lower another site too. Also relaxed: Cr1 from the undistorted crystal, 0.08 eV higher (its largest move is O's 0.25 Å); Cr1 from a starting structure with an anion in the empty site, 0.11 eV higher (its largest move is O's 0.27 Å); Cr2, 0.12 eV higher (its largest move is O's 0.33 Å); Cr1 from a starting structure with bonded anions, 2.72 eV higher.", "The remaining notes are on the crystal's structure and ground state.", "The crystal lies 12 meV per atom above another structure of this formula, a measured one (COD 1537316) in space group Cmcm."]}, "run_times": {"this_property": ["The learned potential PET-OMat, relaxations of a supercell with a vacancy (95 atoms, 2 defect positions): 3.0 min on 16 vCPUs (Intel Xeon).", "r²SCAN+U relaxation in a fixed cell, 20 runs (9 k-points, spin-polarised): from 1.8 min (96 atoms, 5 steps) to 18 min (95 atoms, 21 steps) on 16 vCPUs, summing to 2.6 h.", "r²SCAN+U single point, 6 runs (spin-polarised): from 17 s (48 atoms, 18 k-points) to 5.6 min (95 atoms, 18 k-points) on 16 vCPUs, summing to 15 min.", "Together these used 47 vCPU-hours.", "Its runs, timed or not, include those on the perfect crystal, but not any shared ones behind its element's energy."]}}